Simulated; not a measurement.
{"formula": "Pd5Ag5Au2", "space_group": "C2/m", "property": "plasma frequency and Fermi velocity", "method": {"name": "r²SCAN", "program": "The DFT code and BoltzTraP2 26.3.1", "known_error": "In our tests on 28 metals, its plasma frequencies missed the measured ones by 13% in the median and were mostly too high, most of all in the magnets Fe and FeSn, at 1.7 and 2.6 times the measured."}, "notes": ["BoltzTraP2 interpolated the bands from 765 irreducible k-points. The sums over the Fermi surface are at 300 K, without spin–orbit coupling. The plasma frequency is Drude's, unscreened. All electrons are taken to have one mean free path λ, which isn't calculated. Correlations that make electrons heavier are left out."], "structure": {"cell": {"a": 11.948, "b": 4.04, "c": 8.991, "beta": 116.13}, "sites": [["Pd", "2a", 0, 0, 0], ["Pd", "4i", 0.1683, 0, 0.5007], ["Pd", "4i", 0.2503, 0, 0.2529], ["Ag", "2d", 0, 0.5, 0.5], ["Ag", "4i", 0.3342, 0, 0.9996], ["Ag", "4i", 0.4134, 0, 0.7482], ["Au", "4i", 0.0835, 0, 0.7481]], "relaxed_in": "r²SCAN", "starting_structure": "a calculated one from the Alexandria database"}, "values": {"plasma_frequency_eV": 5.28, "rms_fermi_velocity_1e5_m_per_s": 7.69, "resistivity_times_mean_free_path_1e-16_ohm_m2": 14.3, "lowest_plasma_frequency_eV": 4.77, "highest_plasma_frequency_eV": 5.99, "resistivity_times_mean_free_path_along_best_axis_1e-16_ohm_m2": 11.6, "resistivity_times_mean_free_path_along_worst_axis_1e-16_ohm_m2": 16.2}, "ground_state": {"method": "r²SCAN", "program": "dft", "energy_above_hull_meV_per_atom": 6, "magnetic_order": "none"}, "notes_on_the_results": {"notes": ["The plasma frequency is 5.99 eV at 17° from a, 5.00 along b and 4.77 at 17° from the normal to the ab plane, with a root mean square of 5.28. On their own k-mesh, these sums have 0.29 states per eV and atom at the Fermi level.", "The resistivity times λ is 11.6 × 10⁻¹⁶ Ω m² at 11° from a, 16.0 along b and 16.2 at 11° from the normal to the ab plane, with a harmonic mean of 14.3."]}, "run_times": {"this_property": ["r²SCAN single point with band energies, 5 runs (12 atoms, 240 k-points): from 18 s (bands at 125 k-points) to 38 s (bands at 320 k-points) on 16 vCPUs (AMD EPYC), summing to 2.5 min.", "BoltzTraP2, band interpolation and Boltzmann transport, 3 runs (12 atoms, 6 bands): from 13 s (125 irreducible k-points) to 13 s (765 irreducible k-points) on 4 vCPUs (Intel Xeon), summing to 39 s.", "Together these used 43 vCPU-minutes."]}}